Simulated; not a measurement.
{"formula": "Sr2FeCrAsO3", "space_group": "P4/nmm", "property": "refractive index and optical absorption", "method": {"name": "r²SCAN by independent particles, moved to HSE06's gap, without excitons, local fields, phonons or spin–orbit coupling", "program": "dft", "known_error": "We have no test on magnets, and in our tests on 54 other crystals with direct gaps over 1.2 eV, it missed the refractive index measured below the gap by 3% on average."}, "notes": ["HSE06 can hold up moments and open a false gap in a compound that is really a metal, as many with one d electron or a mixed valence are.", "The onsets share the error of HSE06's gap. In our tests on 44 magnetic insulators of 3d metals, HSE06 missed the measured gap, mostly an edge of absorption, by 0.7 eV on average, and was usually too wide.", "The remaining notes are on the crystal's structure and ground state.", "In square sheets of Fe in tetrahedra, r²SCAN gives moments that are too large, and often a gap. Real crystals with such sheets are mostly metals, with smaller moments or, as in FeSe and LiFeAs, no magnetic order.", "r²SCAN can choose the wrong magnetic order, or give one to a crystal that really has none."], "caution": "Some of these results are doubtful; see the notes after them.", "values": {"refractive_index_at_long_wavelengths": 2.75, "electronic_permittivity": 7.59, "refractive_index_at_589_nm": 3.37, "refractive_index_at_589_nm_by_polarisation": {"across c": 3.57, "along c": 2.91}, "birefringence_at_long_wavelengths": 0.337, "birefringence_at_589_nm": 0.676, "abbe_number": null, "onset_of_direct_absorption_at_1_per_μm_eV": 1.29, "onset_above_band_gap_eV": 0.11, "onset_of_direct_absorption_at_10_per_μm_eV": 2.2, "direct_absorption_at_589_nm_per_μm": 3.7, "efficiency_of_an_ideal_solar_cell_0.5_μm_thick_by_direct_absorption_percent": 28.4}, "structure": {"origin_choice": 2, "cell": {"a": 3.931, "c": 15.805}, "sites": [["Sr", "2c", 0.25, 0.25, 0.1967], ["Sr", "2c", 0.25, 0.25, 0.415], ["Fe", "2a", 0.75, 0.25, 0], ["Cr", "2c", 0.25, 0.25, 0.6885], ["As", "2c", 0.25, 0.25, 0.9088], ["O", "2c", 0.25, 0.25, 0.5695], ["O", "4f", 0.75, 0.25, 0.2967]], "relaxed_in": "r²SCAN", "starting_structure": "a calculated one from the Materials Project"}, "ground_state": {"method": "r²SCAN", "program": "dft", "energy_above_hull_meV_per_atom": 0, "magnetic_order": "antiferromagnetic"}, "notes_on_the_results": {"notes": ["Every transition is moved up by 0.83 eV, which makes the least direct gap 1.29 eV, as in HSE06. The band gap in HSE06 is 1.19 eV, and without phonons nothing is absorbed between the two.", "The transition across r²SCAN's least direct gap is weak: its Kane energy 2|p|²/m is 0.09 eV, as a mean over polarisations (0.13 across c and 0.00 along c). The first transition at that point whose mean Kane energy is 1 eV or more lies 1.34 eV higher.", "Some polarisation reaches 1 per μm at 1.29 eV, and at 1.92 eV all of them do, a spread of 0.63 eV. By axis, it is first reached at 1.29 eV across c and 1.81 eV along c.", "Up to 8 eV, the mean ε₂, smoothed, has peaks of 2.2 at 1.6 eV, 8.8 at 2.6 eV, 5.0 at 4.8 eV and 6.2 at 6.7 eV.", "Light of 589 nm lies above the direct gap, so the index there is the real part of a complex one, which we haven't tested and which can change fast with the wavelength. The mean index rises by 0.0328 from 656 to 486 nm, for an Abbe number of 72.5, which doesn't count, since the crystal absorbs at or near those wavelengths.", "Sunlight (AM1.5G) offers 40.7 mA/cm² above the band gap of 1.19 eV, of which a film 500 nm thick on a mirror, with no reflection at its front, absorbs 34.8 by direct transitions. With only the radiative loss of a perfect absorber with that gap, a film's efficiency would be 28.4%. That is as uncertain as the absorption near the edge.", "The shift exceeds the gap that it corrects, so the strength of the absorption near the edge is uncertain. Where that absorption is strong, the index is uncertain too, even at long wavelengths. In a magnet one shift for all transitions is crude, and those within an ion's own shell, which colour many such crystals, are missing. Its magnetic order, with its orbitals, has less symmetry than the given structure, and so adds to any difference between polarisations. Domains, or warmth, would average that part out.", "The order of its spins splits polarisations that the given structure makes alike, so the spread of the onsets is unsure, and the birefringence may owe something to that order.", "The remaining notes are on the crystal's structure and ground state.", "In its magnetic order, a distortion strains the crystal by up to 0.5%, which is averaged out in the structure that is given."]}, "run_times": {"this_property": ["HSE06 single point with band energies (32 atoms, 18 k-points, bands at 3 k-points, spin-polarised): 43 s on 32 vCPUs (AMD EPYC).", "r²SCAN single point with independent-particle optics, 2 runs (32 atoms, 100 k-points, spin-polarised): 2.8 min (1 k-point for the optics, 118 empty bands) and 35 min (182 empty bands) on 16 vCPUs (AMD EPYC).", "Together these used 11 vCPU-hours."]}}